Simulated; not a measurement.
{"formula": "Y2Sn", "space_group": "P-62m", "property": "plasma frequency and Fermi velocity", "method": {"name": "r²SCAN", "program": "The DFT code and BoltzTraP2 26.3.1", "known_error": "In our tests on 28 metals, its plasma frequencies missed the measured ones by 13% in the median and were mostly too high, most of all in the magnets Fe and FeSn, at 1.7 and 2.6 times the measured."}, "notes": ["BoltzTraP2 interpolated the bands from 450 irreducible k-points. The sums over the Fermi surface are at 300 K, without spin–orbit coupling. The plasma frequency is Drude's, unscreened. All electrons are taken to have one mean free path λ, which isn't calculated. Correlations that make electrons heavier are left out.", "These are the figures of the magnetic order that is given, and can change much with that order.", "The remaining notes are on the crystal's structure and ground state.", "r²SCAN can give a metal moments that are too large, or that the real one lacks, and can choose the wrong order."], "structure": {"cell": {"a": 8.271, "c": 4.458}, "sites": [["Y", "3f", 0.409, 0, 0], ["Y", "3g", 0.7449, 0, 0.5], ["Sn", "1a", 0, 0, 0], ["Sn", "2d", "1/3", "2/3", 0.5]], "relaxed_in": "r²SCAN", "starting_structure": "a calculated one from the Open Quantum Materials Database"}, "values": {"plasma_frequency_eV": 1.82, "rms_fermi_velocity_1e5_m_per_s": 3.23, "resistivity_times_mean_free_path_1e-16_ohm_m2": 51.9, "lowest_plasma_frequency_eV": 1.21, "highest_plasma_frequency_eV": 2.65, "resistivity_times_mean_free_path_along_best_axis_1e-16_ohm_m2": 24.8, "resistivity_times_mean_free_path_along_worst_axis_1e-16_ohm_m2": 114, "spin_polarisation_of_current_percent": 74}, "ground_state": {"method": "r²SCAN", "program": "dft", "energy_above_hull_meV_per_atom": 25, "magnetic_order": "ferromagnetic"}, "notes_on_the_results": {"notes": ["The plasma frequency is 1.21 eV in the ab plane and 2.65 along c, with a root mean square of 1.82.", "The resistivity times λ is 114 × 10⁻¹⁶ Ω m² in the ab plane and 24.8 along c, with a harmonic mean of 51.9.", "The mean plasma frequency is 1.70 eV for the majority spin and 0.65 eV for the minority spin, which add in squares. In these sums the two spins have 0.33 and 0.02 states per eV and atom, with root-mean-square velocities of 3.12 and 4.52 × 10⁵ m/s. With one relaxation time, the current's spin polarisation is 74%, in favour of the majority spin."]}, "run_times": {"this_property": ["r²SCAN single point with band energies, 7 runs (9 atoms, 396 k-points, spin-polarised): from 27 s (bands at 42 k-points) to 1.9 min (bands at 320 k-points) on 16 vCPUs (Intel Xeon), summing to 7.8 min.", "BoltzTraP2, band interpolation and Boltzmann transport, 4 runs (9 atoms, 12 bands): from 3 s (42 irreducible k-points) to 6 s (450 irreducible k-points) on 4 vCPUs (AMD EPYC), summing to 16 s.", "Together these used 2.1 vCPU-hours."]}}